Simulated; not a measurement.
{"material": "amorphous Hf₆₄Ti₂₁Al₁₅ oxide", "family": "amorphous high-κ oxides", "design": {"base": "Hf", "second": "Ti", "second_percent": 21, "third": "Al", "third_percent": 15, "fourth": null, "fourth_percent": 0, "nitrogen": 0}, "nominal_atomic_percent": {"Al": 5.13, "Hf": 21.88, "O": 65.81, "Ti": 7.18}, "method": "One cell of this glass, which learned potentials quenched from the melt and DFT then relaxed. One cell's values scatter about the glass's. Springs kept the hot anions from pairing. So fast a quench leaves more disorder than a real glass has, and the composition may really crystallise or unmix. VASP then calculated the cells in r²SCAN+rVV10 at one k-point, without spin. A cell counts as relaxed if no force is over 0.15 eV/Å. A learned potential proposes how the ions follow a strain or a field, and directions in which it slides are pinned. That can leave one cell's modulus a fifth too high. The moduli are Voigt's averages, an upper bound. Neighbours are counted within 1.32 times the cation's usual distance to its three nearest anions, and their means are over the cations. The mean bond length averages each kind of bond's median. The formation energy is from the elements' crystals and molecules, whose runs had their own cutoff and k-meshes, with no correction. The electrons' responses are plain r²SCAN's. The spectrum is of independent electrons on a finer mesh, with the empty bands raised by HSE06's shift. Tauc's line is fitted where α is 30,000 to 200,000 per cm, and no gap is given where it ends well below the cells' lowest transitions. The index is at 633 nm, from ε∞ in a finite field, with that spectrum's dispersion.", "check_against_measurements": {"summary": "Against measurements on dense films and bulk glasses of oxides and oxynitrides, this method's mean error, and its root-mean-square error in a change, were: density 1% low and 5% (45 cases); Young's modulus 18% low and 21% (29 cases); index 1% high and 3% (34 cases); dielectric constant κ 3% low and 37% (76 cases); Tauc gap 13% low and 23% (31 cases, and 1 with no value). Over amorphous materials of all sorts, they were 1% high and 2% for 50 bond lengths, and 1% high and 13% for 53 coordination numbers. No formation energy or thermal conductivity was compared.", "properties": {"density": {"bar": "met", "least_change_taken_as_resolved": "12%"}, "Young's modulus": {"bar": "missed, with an error in a change of 21% (23% among films), against a bar of 11% and 64% for predicting no change", "least_change_taken_as_resolved": "26%"}, "refractive index": {"bar": "missed, with an error in a change of 4.1% among films, against a bar of 3.5% and 19% for predicting no change", "least_change_taken_as_resolved": "7%"}, "dielectric constant κ": {"bar": "missed, with an error in a change of 37% (45% among films), against a bar of 15% and 90% for predicting no change", "least_change_taken_as_resolved": "57%"}, "Tauc gap": {"bar": "missed, with an error in a change of 23%, against a bar of 9% and 39% for predicting no change", "least_change_taken_as_resolved": "26%"}, "mean bond length": {"bar": "missed, with an error in a change of 2.7% among films, against a bar of 2% and 22% for predicting no change", "least_change_taken_as_resolved": "4%"}, "mean coordination number": {"bar": "missed, with an error in a change of 13% (15% among films), against a bar of 10% and 69% for predicting no change", "least_change_taken_as_resolved": "17%"}}}, "atoms_in_the_cell": {"Al": 6, "Hf": 22, "O": 67, "Ti": 7}, "density_g_per_cm3": 7.215, "youngs_modulus_gpa": 126.472, "mean_coordination": 5.886, "mean_bond_length_angstrom": 2.03, "formation_energy_ev_per_atom": -3.534, "bulk_modulus_gpa": 110.714, "shear_modulus_gpa": 48.286, "failures": [], "structure_from_the_learned_potential": {"cubic_cell_side_angstrom": 10.821, "positions_angstrom": {"Al": [[9.253, 5.057, 5.346], [7.669, 3.695, 3.548], [3.449, 8.971, 3.58], [1.571, 6.208, 9.304], [4.255, 2.602, 7.654], [1.452, 9.901, 1.199]], "Hf": [[7.018, 3.008, 6.985], [1.717, 3.954, 5.993], [6.107, 0.287, 4.343], [9.681, 1.717, 5.802], [6.99, 1.589, 1.638], [8.424, 10.09, 10.306], [5.306, 6.357, 2.95], [10.129, 7.668, 1.118], [8.174, 6.509, 7.879], [4.998, 9.657, 1.222], [8.064, 4.774, 0.329], [8.118, 9.955, 6.923], [0.397, 8.929, 8.922], [5.417, 0.241, 9.274], [0.308, 9.573, 4.54], [4.775, 5.454, 6.986], [3.655, 1.766, 1.396], [10.16, 3.732, 8.564], [2.382, 6.457, 1.655], [2.111, 0.744, 9.559], [2.685, 0.331, 6.252], [4.302, 4.375, 10.63]], "O": [[8.766, 2.458, 7.833], [0.503, 7.83, 5.465], [2.778, 2.352, 6.622], [6.377, 4.833, 3.285], [3.971, 5.154, 1.793], [7.15, 10.439, 8.613], [1.594, 3.476, 4.073], [3.123, 9.707, 1.945], [2.408, 9.58, 4.841], [5.2, 0.675, 2.328], [2.945, 2.867, 10.68], [0.134, 2.9, 6.754], [4.606, 0.288, 5.642], [1.486, 10.458, 7.812], [8.27, 6.512, 5.59], [0.289, 7.057, 10.214], [1.046, 4.908, 8.247], [8.175, 8.798, 1.116], [8.011, 3.303, 1.735], [1.452, 0.884, 0.74], [5.175, 9.295, 3.443], [1.863, 9.659, 10.201], [2.805, 1.539, 3.163], [2.823, 5.95, 10.497], [4.121, 4.141, 8.585], [8.663, 5.095, 9.277], [7.662, 10.775, 2.775], [0.449, 1.935, 9.414], [0.712, 5.591, 2.136], [0.968, 0.827, 5.155], [5.288, 7.605, 1.182], [7.559, 7.645, 9.588], [9.658, 5.239, 7.101], [5.329, 6.612, 5.217], [0.6, 10.579, 2.77], [6.84, 5.017, 7.358], [7.115, 8.19, 7.043], [7.489, 0.965, 6.059], [1.215, 8.157, 1.693], [6.758, 2.131, 3.648], [3.351, 7.225, 3.269], [6.556, 0.092, 0.217], [9.791, 8.551, 3.211], [6.146, 5.384, 10.683], [9.884, 3.61, 10.65], [5.024, 6.727, 8.539], [1.619, 7.457, 8.02], [9.526, 10.043, 8.521], [3.717, 0.85, 8.239], [8.961, 1.028, 0.396], [2.901, 5.48, 6.301], [5.377, 2.791, 0.824], [5.129, 3.458, 6.315], [10.316, 9.421, 0.021], [5.867, 2.072, 8.436], [5.102, 9.089, 9.965], [3.969, 0.377, 10.791], [7.37, 9.447, 4.919], [10.061, 2.295, 3.998], [0.241, 5.25, 5.16], [8.862, 6.192, 1.246], [8.251, 3.511, 5.392], [9.759, 10.421, 5.779], [9.921, 7.667, 7.695], [7.078, 7.453, 3.335], [0.367, 2.827, 1.945], [9.178, 4.779, 3.557]], "Ti": [[0.396, 6.657, 6.76], [0.099, 4.252, 3.23], [5.834, 7.328, 10.028], [10.565, 2.015, 0.357], [8.057, 8.995, 2.946], [1.032, 1.546, 3.323], [6.878, 7.58, 5.242]]}}, "structure_relaxed_by_dft": {"cubic_cell_side_angstrom": 10.815, "positions_angstrom": {"Al": [[9.247, 5.06, 5.349], [7.695, 3.679, 3.541], [3.45, 8.962, 3.59], [1.58, 6.196, 9.282], [4.256, 2.589, 7.641], [1.475, 9.916, 1.223]], "Hf": [[7.012, 2.993, 6.964], [1.706, 3.973, 6.038], [6.111, 0.281, 4.339], [9.669, 1.712, 5.803], [6.997, 1.59, 1.629], [8.403, 10.062, 10.278], [5.294, 6.32, 2.954], [10.135, 7.659, 1.116], [8.158, 6.51, 7.886], [5.01, 9.655, 1.233], [8.053, 4.772, 0.337], [8.113, 9.932, 6.917], [0.404, 8.946, 8.912], [5.412, 0.255, 9.282], [0.296, 9.577, 4.518], [4.787, 5.438, 6.971], [3.656, 1.759, 1.41], [10.142, 3.735, 8.563], [2.394, 6.467, 1.628], [2.123, 0.769, 9.576], [2.677, 0.335, 6.247], [4.309, 4.363, 10.611]], "O": [[8.749, 2.465, 7.847], [0.481, 7.848, 5.461], [2.777, 2.356, 6.603], [6.389, 4.806, 3.288], [3.953, 5.126, 1.786], [7.12, 10.412, 8.594], [1.566, 3.476, 4.108], [3.132, 9.721, 1.963], [2.394, 9.579, 4.834], [5.198, 0.692, 2.331], [2.964, 2.83, 10.636], [0.124, 2.894, 6.763], [4.609, 0.295, 5.65], [1.488, 10.453, 7.818], [8.285, 6.527, 5.58], [0.311, 7.03, 10.213], [1.057, 4.892, 8.218], [8.165, 8.778, 1.108], [8.033, 3.295, 1.736], [1.483, 0.908, 0.768], [5.169, 9.311, 3.458], [1.842, 9.681, 10.221], [2.804, 1.555, 3.186], [2.841, 5.942, 10.468], [4.13, 4.134, 8.566], [8.647, 5.097, 9.281], [7.615, 10.732, 2.751], [0.442, 1.933, 9.427], [0.722, 5.6, 2.127], [0.956, 0.825, 5.157], [5.259, 7.589, 1.191], [7.549, 7.666, 9.586], [9.638, 5.236, 7.107], [5.33, 6.59, 5.206], [0.591, 10.59, 2.757], [6.848, 5.007, 7.331], [7.09, 8.173, 7.039], [7.497, 0.965, 6.057], [1.227, 8.172, 1.686], [6.796, 2.113, 3.64], [3.355, 7.222, 3.257], [6.554, 0.089, 0.215], [9.794, 8.536, 3.192], [6.136, 5.381, 10.688], [9.876, 3.619, 10.651], [5.039, 6.715, 8.531], [1.6, 7.456, 8.01], [9.514, 10.055, 8.503], [3.713, 0.857, 8.237], [8.956, 1.013, 0.395], [2.921, 5.489, 6.291], [5.393, 2.777, 0.791], [5.126, 3.444, 6.299], [10.279, 9.378, 10.799], [5.869, 2.071, 8.43], [5.095, 9.084, 9.979], [3.972, 0.365, 10.797], [7.363, 9.437, 4.922], [10.044, 2.285, 3.989], [0.24, 5.268, 5.188], [8.86, 6.186, 1.251], [8.261, 3.505, 5.388], [9.745, 10.402, 5.756], [9.884, 7.681, 7.693], [7.038, 7.45, 3.323], [0.381, 2.84, 1.944], [9.189, 4.788, 3.563]], "Ti": [[0.367, 6.675, 6.746], [0.112, 4.262, 3.23], [5.819, 7.333, 10.028], [10.546, 2.026, 0.361], [8.046, 8.968, 2.927], [1.031, 1.561, 3.329], [6.872, 7.571, 5.238]]}}, "run_times": ["melt and quench on the learned potential PET-MAD-S 1.6 (with VASP's single points, to correct its pressure), 6 runs (97 to 102 atoms): 5,821 to 11,914 s each on 4 vCPUs (AMD EPYC).", "r²SCAN+rVV10 relaxation in VASP, 6 runs (97 to 102 atoms): 461 to 1,060 s each on 16 vCPUs (AMD EPYC, Intel Xeon).", "r²SCAN response to a field in VASP, 4 runs (97 to 102 atoms): 1,407 to 2,417 s each on 16 vCPUs (AMD EPYC, Intel Xeon).", "r²SCAN+rVV10 force constants in VASP, 4 runs (97 to 102 atoms): 495 to 1,879 s each on 16 vCPUs (AMD EPYC, Intel Xeon).", "r²SCAN+rVV10 elastic constants in VASP, 6 runs (97 to 102 atoms): 946 to 1,808 s each on 16 vCPUs (AMD EPYC, Intel Xeon).", "HSE06 levels in VASP, 4 runs (97 to 102 atoms): 224 to 347 s each on 16 vCPUs (AMD EPYC, Intel Xeon).", "r²SCAN optical spectrum in VASP, 4 runs (97 to 102 atoms): 507 to 800 s each on 16 vCPUs (AMD EPYC, Intel Xeon)."]}